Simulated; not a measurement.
{"material": "LaCu2Ge2", "space_group": "I4/mmm (139)", "method": "Plane-wave PAW DFT in our DFT code, on a perfect, fully ordered crystal, which may really be disordered, or stable only at another pressure or temperature. The main method, r²SCAN, relaxed it at 0 K within its space group, and searched its primitive cell for a lower electronic or magnetic state. Its Fermi surface is in r²SCAN, PBEsol, LAK (the meta-GGA of Lebeda, Aschebrock and Kümmel), HSE06 and r²SCAN with spin–orbit coupling, all from that structure and any moments, with no further search. Spin–orbit coupling is left out unless it's named. The interpolated bands were cut into sheets at a row of energies, for a thermal mean at 295 K, and Chambers's formula was summed over the electrons' semiclassical orbits on them, without magnetic breakdown. Except in any section on phonons, the scattering isn't calculated. Every state is assumed to have either the same mean free path λ or the same relaxation time, whose size then cancels from the weak-field Hall coefficient.", "definitions": "The Hall tensor R is that of E = (R B) × J, and is negative for electrons. Its mean is a third of its trace. The Hall density is 1/|eR|, from that mean, and counts the carriers only for a single round pocket. ρλ is the resistivity times an equal path, and its mean is that of the mean conductivity. The Hall mobility is the size of the mean R over the mean resistivity, so in an anisotropic metal it mixes directions. It's left out where the anisotropy is extreme, or puts it above the mobility for every choice of axes. The ballistic conductance is per area of the named plane. x lies along a, y in the plane of a and b, and z at right angles to both.", "tests": "Our tests, as shares of a Hall tensor's largest component (or of 0.5e-10 m³/C, if that is more), for assumed scattering: in the main method, finer meshes and sheets moved about 4,000 metals' tensors at 0 K by a median 0.3%, about one in 100 by over 10%, and the worst by 56%. Our own sum over the triangles stands in for the orbits where the usual sheets failed, where ρλ differs over tenfold between directions, or where the tensors at 0 and 295 K lie very far apart. In PBEsol, VASP with BoltzTraP2 repeated 131 cells of up to 8 atoms within a median 2.5% for equal paths and 5% for equal times, though a tenth were over about 20% off, and the worst 73%. The finer settings moved the mean transverse magnetoresistance at 100 T nm by a median 0.3% of itself and up to 20%, where it's over 0.001%. HSE06's k-mesh is twice as coarse as the others', and neither it nor the phonons' meshes were tested.", "lab_check": "Our Hall coefficients missed their lab check, which was fixed beforehand for equal paths. In 15 nonmagnetic compounds at room temperature, two of them silicides and none an aluminide, the main method's differed from the measured ones by a median 59%, with one sign wrong, and 5 of 14 elements' signs were wrong too. For equal times the compounds' differed by 57%, with no sign wrong. With the phonons' own scattering they differed by 39%, with no sign wrong, in the 14 that gave a value. Most of the measurements are of films or were read off figures, and three doubtful ones were left out. Other studies of three of our worst misses, which we looked for only afterwards, differ from those used by up to tenfold and lie nearer to ours, so these figures may overstate our errors up to twofold.", "series": ["Crystals in I4/mmm with 2 Cu, 2 Ge and 1 X in the primitive cell: Hall coefficients", "Crystals in I4/mmm with 2 Ge, 1 La and 2 X in the primitive cell: Hall coefficients"], "with_the_phonons'_scattering": "Its phonons weren't calculated, so its stability is unchecked too.", "Hall_coefficient_at_295_K_for_assumed_scattering_1e-10_m3_C": {"r²SCAN": {"equal_mean_free_paths": {"field along a": 4.63, "field along c": 1.32, "mean": 3.53}, "equal_relaxation_times": {"field along a": 3.08, "field along c": 0.401, "mean": 2.19}}, "PBEsol": {"equal_mean_free_paths": {"field along a": 4.46, "field along c": 1.4, "mean": 3.44}, "equal_relaxation_times": {"field along a": 3.16, "field along c": 0.604, "mean": 2.31}}, "LAK": {"equal_mean_free_paths": {"field along a": 4.7, "field along c": 1.43, "mean": 3.61}, "equal_relaxation_times": {"field along a": 3.15, "field along c": 0.522, "mean": 2.27}}, "HSE06": {"equal_mean_free_paths": {"field along a": 4.63, "field along c": 1.56, "mean": 3.6}, "equal_relaxation_times": {"field along a": 3.13, "field along c": 0.646, "mean": 2.3}}, "r²SCAN with spin–orbit coupling": {"equal_mean_free_paths": {"field along a": 4.63, "field along c": 1.32, "mean": 3.53}, "equal_relaxation_times": {"field along a": 3.11, "field along c": 0.401, "mean": 2.21}}}, "its_mean_for_equal_paths": {"sign": "All 5 methods with a value have it positive, though they share that assumption.", "range_across_methods_1e-10_m3_C": 0.17, "as_percent_of_their_mean_size": 4.8}, "from_that_mean": {"r²SCAN": {"sign": "as of holes", "Hall_density_1e22_per_cm3": 1.77, "Hall_density_per_atom": 0.32, "Hall_mobility_for_each_nm_of_path_cm2_V_s": 2.26}, "PBEsol": {"sign": "as of holes", "Hall_density_1e22_per_cm3": 1.82, "Hall_density_per_atom": 0.328, "Hall_mobility_for_each_nm_of_path_cm2_V_s": 2.24}, "LAK": {"sign": "as of holes", "Hall_density_1e22_per_cm3": 1.73, "Hall_density_per_atom": 0.313, "Hall_mobility_for_each_nm_of_path_cm2_V_s": 2.29}, "HSE06": {"sign": "as of holes", "Hall_density_1e22_per_cm3": 1.73, "Hall_density_per_atom": 0.313, "Hall_mobility_for_each_nm_of_path_cm2_V_s": 2.3}, "r²SCAN with spin–orbit coupling": {"sign": "as of holes", "Hall_density_1e22_per_cm3": 1.77, "Hall_density_per_atom": 0.32, "Hall_mobility_for_each_nm_of_path_cm2_V_s": 2.26}}, "by_band_in_r²SCAN_for_equal_paths": {"about": "The bands near the Fermi level, upwards in energy, but for those with next to no part. Two that a screw axis sticks together on a face of the zone count as one.", "bands": [{"percent_of_the_conductivity": 5.7, "part_of_the_mean_Hall_coefficient_1e-10_m3_C": 1.05}, {"percent_of_the_conductivity": 38.4, "part_of_the_mean_Hall_coefficient_1e-10_m3_C": 2.26}, {"percent_of_the_conductivity": 55.9, "part_of_the_mean_Hall_coefficient_1e-10_m3_C": 0.226}]}, "magnetoresistance": {"about": "The rise of the resistivity in a field, in % and to no finer than 0.001, for equal paths. It depends only on the field times the path. A mean is over fields and currents along x, y and z. These values have no lab check.", "transverse_mean": {"r²SCAN": {"100 T nm": 0.96, "1000 T nm": 29.0}, "PBEsol": {"100 T nm": 1.0, "1000 T nm": 29.0}, "LAK": {"100 T nm": 0.91, "1000 T nm": 28.0}, "HSE06": {"100 T nm": 0.86, "1000 T nm": 28.0}, "r²SCAN with spin–orbit coupling": {"100 T nm": 0.96, "1000 T nm": 29.0}}, "longitudinal_mean": {"r²SCAN": {"100 T nm": 0.56, "1000 T nm": 18.0}, "PBEsol": {"100 T nm": 0.6, "1000 T nm": 19.0}, "LAK": {"100 T nm": 0.55, "1000 T nm": 19.0}, "HSE06": {"100 T nm": 0.52, "1000 T nm": 19.0}, "r²SCAN with spin–orbit coupling": {"100 T nm": 0.56, "1000 T nm": 18.0}}, "in_r²SCAN_at_100_T_nm": {"field along x": {"current along x": 0.65, "current along y": 0.87, "current along z": 1.6}, "field along y": {"current along x": 0.87, "current along y": 0.65, "current along z": 1.6}, "field along z": {"current along x": 0.36, "current along y": 0.36, "current along z": 0.38}}}, "Fermi_surface": {"r²SCAN": {"rho_lambda_1e-16_ohm_m2": {"along a": 17.1, "along c": 13.3, "mean": 15.6}, "mean_speed_1e5_m_s": 8.01, "ballistic_conductance_1e15_S_m2": {"(001)": 0.505, "(100)": 0.458, "(110)": 0.438, "(101)": 0.474, "(111)": 0.451}}, "PBEsol": {"rho_lambda_1e-16_ohm_m2": {"along a": 17.0, "along c": 13.0, "mean": 15.4}, "mean_speed_1e5_m_s": 7.78, "ballistic_conductance_1e15_S_m2": {"(001)": 0.518, "(100)": 0.463, "(110)": 0.445, "(101)": 0.48, "(111)": 0.458}}, "LAK": {"rho_lambda_1e-16_ohm_m2": {"along a": 17.2, "along c": 13.6, "mean": 15.8}, "mean_speed_1e5_m_s": 8.09, "ballistic_conductance_1e15_S_m2": {"(001)": 0.498, "(100)": 0.457, "(110)": 0.435, "(101)": 0.471, "(111)": 0.448}}, "HSE06": {"rho_lambda_1e-16_ohm_m2": {"along a": 17.2, "along c": 13.3, "mean": 15.7}, "mean_speed_1e5_m_s": 9.53, "ballistic_conductance_1e15_S_m2": {"(001)": 0.506, "(100)": 0.458, "(110)": 0.437, "(101)": 0.473, "(111)": 0.45}}, "r²SCAN with spin–orbit coupling": {"rho_lambda_1e-16_ohm_m2": {"along a": 17.1, "along c": 13.3, "mean": 15.6}, "mean_speed_1e5_m_s": 8.0, "ballistic_conductance_1e15_S_m2": {"(001)": 0.504, "(100)": 0.458, "(110)": 0.438, "(101)": 0.474, "(111)": 0.451}}}, "at_0_K": {"Hall_coefficient_1e-10_m3_C": {"r²SCAN": {"equal_mean_free_paths": {"field along a": 4.61, "field along c": 1.31, "mean": 3.51}, "equal_relaxation_times": {"field along a": 3.08, "field along c": 0.408, "mean": 2.19}}}, "largest_change_of_a_component_with_finer_meshes_and_sheets_in_r²SCAN": {"equal_mean_free_paths": {"1e-10_m3_C": 0.007, "percent_of_the_largest_component": 0.1}, "equal_relaxation_times": {"1e-10_m3_C": 0.005, "percent_of_the_largest_component": 0.2}}}, "copper_calculated_likewise": {"Hall_coefficient_at_295_K_1e-10_m3_C": {"with_the_phonons'_scattering": {"r²SCAN": -0.399, "PBEsol": -0.389, "RPBE": -0.477}, "equal_mean_free_paths": {"r²SCAN": -0.357, "PBEsol": -0.358, "LAK": -0.35, "HSE06": -0.375}, "equal_relaxation_times": {"r²SCAN": -0.452, "PBEsol": -0.453, "LAK": -0.444, "HSE06": -0.472}}, "transverse_magnetoresistance_at_100_T_nm_percent": {"r²SCAN": 0.027, "PBEsol": 0.027, "LAK": 0.027, "HSE06": 0.028}}, "structure_in_r²SCAN": {"conventional_cell": {"lengths_A": [4.219, 4.219, 10.158], "angles_deg": [90.0, 90.0, 90.0]}, "primitive_vectors_A": [[-2.1095, 2.1095, 5.079], [2.1095, -2.1095, 5.079], [2.1095, 2.1095, -5.079]], "fractional_sites": [["La", 0.0, 0.0, 0.0], ["Cu", 0.75, 0.25, 0.5], ["Cu", 0.25, 0.75, 0.5], ["Ge", 0.3745, 0.3745, 0.0], ["Ge", 0.6255, 0.6255, 0.0]]}, "run_times": ["r²SCAN relaxation of the crystal, with a search for lower electronic states, in our DFT code (5 atoms): 420 s on 32 vCPUs (Intel Xeon).", "r²SCAN Fermi sheets at 295 K, with their orbits in a magnetic field, in our DFT code (5 atoms): 379 s on 16 vCPUs (Intel Xeon).", "r²SCAN Fermi sheets at 0 K, with their orbits in a magnetic field, in our DFT code, 2 runs (5 atoms): 21 to 126 s each on 16 vCPUs (AMD EPYC, Intel Xeon).", "PBEsol Fermi sheets at 295 K, with their orbits in a magnetic field, in our DFT code (5 atoms): 83 s on 16 vCPUs (AMD EPYC).", "LAK Fermi sheets at 295 K, with their orbits in a magnetic field, in our DFT code (5 atoms): 114 s on 16 vCPUs (AMD EPYC).", "HSE06 Fermi sheets at 295 K, with their orbits in a magnetic field, in our DFT code (5 atoms): 204 s on 16 vCPUs (Intel Xeon).", "r²SCAN with spin–orbit coupling Fermi sheets at 295 K, with their orbits in a magnetic field, in our DFT code (5 atoms): 156 s on 16 vCPUs (AMD EPYC)."]}